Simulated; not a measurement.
{"material": "amorphous Hf₅₀Ti₅₀ oxide", "family": "amorphous high-κ oxides", "design": {"base": "Hf", "second": "Ti", "second_percent": 50, "third": null, "third_percent": 0, "fourth": null, "fourth_percent": 0, "nitrogen": 0}, "nominal_atomic_percent": {"Hf": 16.67, "O": 66.67, "Ti": 16.67}, "method": "One cell of this glass, which learned potentials quenched from the melt and DFT then relaxed. One cell's values scatter about the glass's. Springs kept the hot anions from pairing. So fast a quench leaves more disorder than a real glass has, and the composition may really crystallise or unmix. VASP then calculated the cells in r²SCAN+rVV10 at one k-point, without spin. A learned potential proposes how the ions follow a strain or a field, and directions in which it slides are pinned. That can leave one cell's modulus a fifth too high. The moduli are Voigt's averages, an upper bound. Neighbours are counted within 1.32 times the cation's usual distance to its three nearest anions, and their means are over the cations. The mean bond length averages each kind of bond's median. The formation energy is from the elements' crystals and molecules, with no correction. The electrons' responses are plain r²SCAN's. The spectrum is of independent electrons on a finer mesh, with the empty bands raised by HSE06's shift. Tauc's line is fitted where α is 30,000 to 200,000 per cm, and no gap is given where it ends well below the cells' lowest transitions. The index is at 633 nm, from ε∞ in a finite field, with that spectrum's dispersion.", "check_against_measurements": {"summary": "Against measurements on dense films and bulk glasses of oxides and oxynitrides, this method's mean error, and its root-mean-square error in a change, were: density 1% low and 5% (45 cases); Young's modulus 18% low and 21% (29 cases); index 1% high and 3% (34 cases); dielectric constant κ 3% low and 37% (76 cases); Tauc gap 13% low and 23% (31 cases, and 1 with no value). Over amorphous materials of all sorts, they were 1% high and 2% for 50 bond lengths, and 1% high and 13% for 53 coordination numbers. No formation energy or thermal conductivity was compared.", "properties": {"density": {"bar": "met", "least_change_taken_as_resolved": "12%"}, "Young's modulus": {"bar": "missed, with an error in a change of 21% (23% among films), against a bar of 11% and 64% for predicting no change", "least_change_taken_as_resolved": "26%"}, "refractive index": {"bar": "missed, with an error in a change of 4.1% among films, against a bar of 3.5% and 19% for predicting no change", "least_change_taken_as_resolved": "7%"}, "dielectric constant κ": {"bar": "missed, with an error in a change of 37% (45% among films), against a bar of 15% and 90% for predicting no change", "least_change_taken_as_resolved": "57%"}, "Tauc gap": {"bar": "missed, with an error in a change of 23%, against a bar of 9% and 39% for predicting no change", "least_change_taken_as_resolved": "26%"}, "mean bond length": {"bar": "missed, with an error in a change of 2.7% among films, against a bar of 2% and 22% for predicting no change", "least_change_taken_as_resolved": "4%"}, "mean coordination number": {"bar": "missed, with an error in a change of 13% (15% among films), against a bar of 10% and 69% for predicting no change", "least_change_taken_as_resolved": "17%"}}}, "atoms_in_the_cell": {"Hf": 17, "O": 68, "Ti": 17}, "density_g_per_cm3": 6.927, "youngs_modulus_gpa": 145.687, "mean_coordination": 6.206, "mean_bond_length_angstrom": 2.032, "formation_energy_ev_per_atom": -3.518, "static_dielectric_constant": 24.272, "refractive_index": 2.268, "tauc_gap_ev": 4.209, "bulk_modulus_gpa": 120.968, "shear_modulus_gpa": 56.065, "electronic_dielectric_constant": 4.91, "hse06_gap_between_levels_at_gamma_ev": 4.297, "failures": [], "structure_from_the_learned_potential": {"cubic_cell_side_angstrom": 10.578, "positions_angstrom": {"Hf": [[8.652, 4.593, 4.448], [1.626, 1.894, 4.68], [3.715, 7.363, 6.621], [3.238, 5.266, 9.459], [7.521, 9.293, 0.524], [6.74, 1.239, 8.131], [1.702, 0.168, 7.469], [4.137, 1.019, 10.506], [7.815, 8.001, 3.671], [5.491, 3.087, 3.981], [5.736, 4.796, 6.865], [5.125, 10.313, 5.783], [6.545, 7.77, 8.37], [0.347, 4.606, 2.156], [0.915, 10.227, 0.233], [10.36, 9.84, 3.188], [7.583, 6.115, 1.014]], "O": [[1.37, 5.674, 0.181], [1.4, 9.05, 1.833], [1.792, 0.171, 3.648], [4.981, 0.717, 7.554], [9.288, 4.783, 6.519], [9.05, 8.551, 2.194], [9.412, 5.347, 0.69], [5.359, 0.978, 4.117], [4.974, 2.986, 5.97], [4.73, 2.113, 1.617], [8.953, 9.494, 4.705], [1.549, 4.127, 8.833], [3.208, 9.756, 10.405], [1.205, 2.749, 2.866], [7.622, 0.118, 2.212], [9.439, 9.738, 10.223], [9.602, 3.546, 8.915], [5.424, 8.6, 6.898], [4.976, 4.798, 3.027], [8.108, 2.179, 0.462], [4.087, 9.718, 2.408], [7.208, 10.025, 9.058], [0.949, 8.501, 4.255], [2.517, 8.899, 7.528], [0.743, 0.938, 9.203], [0.292, 7.171, 6.467], [7.837, 7.457, 10.112], [5.529, 8.302, 9.996], [6.218, 9.185, 4.156], [0.112, 4.97, 4.24], [6.775, 4.342, 5.071], [3.282, 7.388, 2.623], [3.511, 6.933, 0.196], [0.379, 0.798, 6.058], [9.703, 1.102, 3.84], [6.994, 2.652, 2.666], [3.439, 2.657, 3.813], [8.393, 8.381, 7.516], [4.713, 5.956, 5.484], [3.202, 3.559, 0.108], [3.081, 0.8, 6.003], [5.668, 10.336, 0.742], [2.485, 4.807, 2.495], [5.775, 2.029, 9.789], [7.895, 5.967, 2.988], [7.111, 3.239, 7.686], [7.291, 6.071, 7.471], [8.788, 6.77, 5.068], [7.101, 0.453, 6.119], [8.884, 1.08, 7.698], [3.675, 8.882, 5.068], [2.393, 6.379, 5.046], [6.415, 4.645, 0.416], [2.097, 3.096, 6.279], [6.561, 7.937, 1.823], [2.989, 1.572, 8.696], [0.625, 6.638, 2.501], [10.261, 0.581, 1.535], [2.27, 1.374, 0.795], [8.83, 2.593, 5.485], [9.264, 3.528, 2.754], [2.37, 6.45, 7.991], [1.092, 8.204, 10.089], [10.13, 6.407, 8.649], [4.885, 6.404, 8.149], [0.16, 9.379, 7.845], [4.238, 4.007, 8.122], [0.427, 3.325, 0.487]], "Ti": [[2.892, 2.951, 2.056], [9.099, 9.913, 8.462], [10.44, 4.92, 9.732], [8.958, 0.698, 5.538], [3.575, 2.526, 7.084], [0.66, 6.717, 4.705], [8.885, 3.186, 7.312], [8.801, 1.802, 2.111], [1.749, 7.218, 1.158], [5.818, 10.42, 2.794], [1.571, 2.609, 9.872], [4.366, 8.58, 0.704], [9.08, 6.658, 6.948], [6.435, 2.88, 0.808], [1.047, 7.7, 8.28], [2.689, 9.137, 3.56], [3.641, 5.832, 3.6]]}}, "structure_relaxed_by_dft": {"cubic_cell_side_angstrom": 10.577, "positions_angstrom": {"Hf": [[8.659, 4.592, 4.462], [1.66, 1.9, 4.689], [3.715, 7.365, 6.622], [3.241, 5.274, 9.461], [7.504, 9.281, 0.506], [6.751, 1.254, 8.131], [1.698, 0.176, 7.457], [4.126, 1.024, 10.511], [7.811, 8.0, 3.674], [5.483, 3.085, 3.966], [5.738, 4.796, 6.853], [5.114, 10.31, 5.772], [6.525, 7.761, 8.38], [0.332, 4.602, 2.167], [0.913, 10.218, 0.226], [10.35, 9.829, 3.186], [7.602, 6.118, 1.029]], "O": [[1.379, 5.695, 0.141], [1.398, 9.048, 1.837], [1.779, 0.173, 3.645], [4.987, 0.772, 7.52], [9.287, 4.792, 6.524], [9.06, 8.535, 2.204], [9.424, 5.344, 0.692], [5.332, 0.986, 4.124], [4.956, 3.008, 5.953], [4.711, 2.13, 1.618], [8.951, 9.486, 4.718], [1.563, 4.13, 8.835], [3.203, 9.756, 10.412], [1.19, 2.744, 2.88], [7.624, 0.098, 2.179], [9.426, 9.727, 10.229], [9.669, 3.507, 8.906], [5.408, 8.618, 6.919], [4.963, 4.808, 3.021], [8.123, 2.184, 0.445], [4.106, 9.703, 2.424], [7.198, 10.035, 9.058], [0.95, 8.495, 4.26], [2.503, 8.902, 7.505], [0.736, 0.935, 9.203], [0.297, 7.175, 6.478], [7.833, 7.442, 10.107], [5.564, 8.321, 10.037], [6.22, 9.207, 4.151], [0.119, 4.963, 4.244], [6.778, 4.325, 5.057], [3.258, 7.38, 2.625], [3.511, 6.953, 0.191], [0.384, 0.792, 6.032], [9.626, 1.082, 3.817], [6.978, 2.599, 2.654], [3.427, 2.691, 3.811], [8.385, 8.37, 7.533], [4.718, 5.965, 5.489], [3.199, 3.557, 0.104], [3.089, 0.78, 5.986], [5.653, 10.35, 0.751], [2.465, 4.812, 2.466], [5.768, 2.014, 9.787], [7.897, 5.963, 3.005], [7.131, 3.249, 7.679], [7.281, 6.081, 7.442], [8.831, 6.78, 5.065], [7.111, 0.465, 6.117], [8.887, 1.075, 7.706], [3.673, 8.872, 5.063], [2.385, 6.371, 5.052], [6.447, 4.635, 0.426], [2.09, 3.039, 6.34], [6.584, 7.924, 1.837], [2.995, 1.546, 8.716], [0.616, 6.635, 2.489], [10.26, 0.569, 1.538], [2.254, 1.372, 0.79], [8.87, 2.603, 5.492], [9.244, 3.523, 2.755], [2.382, 6.461, 7.993], [1.077, 8.207, 10.084], [10.129, 6.404, 8.645], [4.888, 6.405, 8.16], [0.158, 9.392, 7.857], [4.246, 4.006, 8.128], [0.444, 3.338, 0.502]], "Ti": [[2.868, 2.955, 2.032], [9.088, 9.908, 8.468], [10.447, 4.924, 9.726], [8.951, 0.689, 5.54], [3.609, 2.513, 7.115], [0.643, 6.719, 4.713], [8.913, 3.19, 7.308], [8.817, 1.789, 2.111], [1.735, 7.218, 1.154], [5.833, 10.456, 2.784], [1.551, 2.606, 9.862], [4.357, 8.582, 0.72], [9.07, 6.663, 6.955], [6.457, 2.866, 0.791], [1.051, 7.71, 8.266], [2.685, 9.146, 3.556], [3.618, 5.826, 3.592]]}}, "run_times": ["melt and quench on the learned potential PET-MAD-S 1.6, 6 runs (102 atoms): 5,687 to 14,822 s each on 4 vCPUs (Intel Xeon).", "r²SCAN+rVV10 relaxation in VASP, 6 runs (102 atoms): 399 to 1,999 s each on 16 vCPUs (AMD EPYC, Intel Xeon).", "r²SCAN response to a field in VASP, 4 runs (102 atoms): 1,159 to 2,016 s each on 16 vCPUs (AMD EPYC, Intel Xeon).", "r²SCAN+rVV10 force constants in VASP, 4 runs (102 atoms): 757 to 1,000 s each on 16 vCPUs (AMD EPYC, Intel Xeon).", "r²SCAN+rVV10 elastic constants in VASP, 6 runs (102 atoms): 985 to 2,666 s each on 16 vCPUs (AMD EPYC, Intel Xeon).", "HSE06 levels in VASP, 4 runs (102 atoms): 201 to 255 s each on 16 vCPUs (AMD EPYC, Intel Xeon).", "r²SCAN optical spectrum in VASP, 4 runs (102 atoms): 689 to 934 s each on 16 vCPUs (AMD EPYC, Intel Xeon)."]}